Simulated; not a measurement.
{"formula": "Ag4RhF7", "space_group": "F-43m", "property": "band gap", "method": {"name": "HSE06, without phonons or spin–orbit coupling, but for the values that name the coupling", "program": "dft"}, "values": {"band_gap_eV": 2.3, "gap_type": "direct", "valence_top_at": "X", "conduction_bottom_at": "X", "least_direct_gap_eV": 2.3, "band_gap_with_spin_orbit_eV": 2.23}, "structure": {"cell": {"a": 9.595}, "sites": [["Ag", "16e", 0.3894, 0.3894, 0.3894], ["Rh", "4a", 0, 0, 0], ["F", "4c", 0.25, 0.25, 0.25], ["F", "24f", 0.2072, 0, 0]], "relaxed_in": "r²SCAN", "starting_structure": "a calculated one, made by putting other elements into a structure from the Materials Project or the Crystallography Open Database and relaxing it with the learned potential PET-OMat"}, "ground_state": {"method": "r²SCAN", "program": "dft", "energy_above_hull_meV_per_atom": 108, "band_gap_eV": 0.7, "magnetic_order": "none"}, "notes_on_the_results": {"notes": ["The gap with spin–orbit coupling is HSE06's, less the 0.07 eV that the coupling takes from the gap in r²SCAN on this structure."], "on_the_method": {"known_error": "In our tests on 13 compounds of Ru, Rh or Os without moments, to which it gave under 2.3 eV, HSE06's gap was always wider than the measured one, by 0.35 eV on average."}}, "run_times": {"this_property": ["HSE06 single point (12 atoms, 4×4×4 k-mesh): 20 s on 16 vCPUs (AMD EPYC).", "r²SCAN+SOC single point with band energies (12 atoms, 4×4×4 k-mesh, with a search for the band edges over many further k-points): 20 s on 16 vCPUs (AMD EPYC).", "Together these used 11 vCPU-minutes.", "Of these, the runs added for a study of the band edges with spin–orbit coupling (methods run: r²SCAN+SOC) used 5.3 vCPU-minutes.", "A calculation may also rest on runs that weren't added for it."]}}